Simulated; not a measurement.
{"formula": "La5Ge3", "space_group": "P6_3/mcm", "property": "relaxed structure and ground state", "method": {"name": "BLYP", "program": "dft", "in_general": "The crystal is relaxed with density functional theory in a plane-wave PAW code, using BLYP, a GGA functional, with spin. DFT starts from a learned potential's guess (PET-MAD or PET-OMat) where that lies near the starting structure, and from the starting structure too where the guess goes far. A few collinear magnetic orders are tried wherever a moment survives, and the relaxation keeps the starting symmetry unless such an order lowers it. All this is at 0 K, for perfectly ordered crystals, without zero-point energy, spin–orbit coupling, a Hubbard U or long-range dispersion forces."}, "structure": {"cell": {"a": 9.129, "c": 7.182}, "sites": [["La", "4d", "1/3", "2/3", 0], ["La", "6g", 0.2453, 0, 0.25], ["Ge", "6g", 0.6073, 0, 0.25]], "relaxed_in": "BLYP", "starting_structure": "a calculated one from the Materials Project", "before_relaxation": {"space_group": "P6_3/mcm", "cell": {"a": 9.016, "c": 6.963}, "sites": [["La", "4d", "1/3", "2/3", 0], ["La", "6g", 0.2494, 0, 0.25], ["Ge", "6g", 0.6082, 0, 0.25]]}}, "values": {"volume_Å3_per_atom": 32.4, "density_g_per_cm3": 5.85, "formation_energy_eV_per_atom": -0.68, "band_gap_eV": 0.0, "magnetic_order": "none"}, "notes_on_the_results": {"notes": ["Relaxed La₅Ge₃: space group P6_3/mcm, 16 atoms in the primitive cell, 32.40 Å³ per atom, 5.85 g/cm³", "Neighbours: La1 has 6 Ge at 3.34 Å and 8 La (2 at 3.59 and 6 at 3.95 Å). La2 has 5 Ge (2 at 3.14, 1 at 3.30 and 2 at 3.83 Å) and 6 La (2 at 3.88 and 4 at 3.95 Å). Ge has 9 La (7 at 3.14 to 3.34 and 2 at 3.83 Å).", "Formation energy: −0.680 eV per atom, from double hcp La (space group P6_3/mmc) and Ge (space group Fd-3m).", "Magnetism: no moments. No lower state came from starting with parallel or opposed spins.", "Band gap (BLYP): none, so it is a metal. The density of states at the Fermi level, averaged over about 0.1 eV, is 1.20 per eV per atom."]}, "run_times": {"this_calculation": ["BLYP single point, 14 runs (16 atoms): from 13 s (80 k-points, light settings) to 2.4 min (80 k-points, spin-polarised, light settings) on 4 vCPUs, summing to 12 min.", "BLYP single point, 4 runs (spin-polarised, light settings): from 20 s to 23 s (both of those: 16 atoms, 80 k-points) on 16 vCPUs, summing to 87 s.", "BLYP relaxation (16 atoms, 150 k-points, 6 steps): 13 s on 16 vCPUs (AMD EPYC).", "BLYP single point with band energies (16 atoms, 150 k-points, bands at 68 k-points): 25 s on 16 vCPUs (Intel Xeon).", "Together these used 83 vCPU-minutes."]}}